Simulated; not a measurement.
{"formula": "MgNH", "space_group": "P6/m", "property": "point defect", "of": {"defect": "H vacancy", "site": ["H", "6j", 0.2377, 0.6649, 0]}, "method": {"name": "HSE06 supercell at one k-point, with the atoms held where r²SCAN left them after a search in PBEsol, and corrected for its size", "program": "VASP 6.6.1, with our DFT code for the band gap and the permittivities, and pydefect 0.10.1 for the correction"}, "notes": ["VASP then ran HSE06 on six of the defect's structures and on the perfect cell, with the atoms held. Those are the states that were stable in r²SCAN or might become so, and the hybrid hasn't tested any other charge. The valence-band top is the perfect cell's highest level, moved by r²SCAN's step from its k-point to the true top, and the gap of 3.5 eV is HSE06's by our DFT code.", "Only the nearest neighbours are listed, so longer bonds may be left out.", "The remaining notes are on the crystal's structure and ground state.", "A real form can lie above another if it is made at high pressure or temperature. DFT can also misrank two forms, as r²SCAN puts rutile above anatase, and hcp Co above bcc.", "The gap in r²SCAN is typically 20 to 30% too narrow, by our tests."], "caution": "Some of these results are doubtful; see the notes after them.", "structure": {"cell": {"a": 11.551, "c": 3.683}, "sites": [["Mg", "6j", 0.0709, 0.4269, 0], ["Mg", "6k", 0.1342, 0.7181, 0.5], ["N", "6j", 0.1376, 0.632, 0], ["N", "6k", 0.0756, 0.3459, 0.5], ["H", "6j", 0.2377, 0.6649, 0], ["H", "6k", 0.0571, 0.2493, 0.5]], "relaxed_in": "r²SCAN", "starting_structure": "a measured one from the Crystallography Open Database"}, "values": {"host_band_gap_eV": 3.51, "stable_charges": null, "transition_levels": [{"charges": "+3/+2", "above_valence_band_eV": null, "below_conduction_band_eV": null}, {"charges": "+2/0", "above_valence_band_eV": null, "below_conduction_band_eV": null}, {"charges": "0/-1", "above_valence_band_eV": 1.72, "below_conduction_band_eV": 1.79}]}, "ground_state": {"method": "r²SCAN", "program": "our DFT code", "energy_above_hull_meV_per_atom": 6, "magnetic_order": "none"}, "notes_on_the_results": {"notes": ["Charges from +3 to −1 were calculated, in a supercell of 108 atoms whose images lie 11.0 Å apart. There, at one mean-value k-point, away from Γ, VASP relaxed about 20 defect structures with PBEsol, and then, with r²SCAN, the best at each charge that the defect held. A relaxation stops, often at its first step in the second functional, once it is predicted to gain under 4 meV more in the first or 8 meV in the second, and that gain is counted. One that runs out of steps may have up to 50 meV left. The size correction (after Kumagai and Oba) uses a static permittivity of 5.3 to 7.4 by axis. Of two sites it is on the one that is lowest at a charge of −1, by 0.56 eV in PBEsol. Its other charges were started only there, and on another site its levels may differ.", "The study in r²SCAN has these doubts. At a charge of +2, but for the move of the valence-band top to HSE06's, holes are bound hardly more deeply than in the perfect crystal, if at all, and may lie on the host. So that charge isn't counted. The closed shell at a charge of +1 came out unstable beside a stable open one, from whose structure it wasn't started. So a lower form or spin of it may have been missed, and its energy and levels aren't settled. Whether a charge more positive than +1 is stable isn't known, since that turns on an energy that this method can't give. The hybrid ran only on its structures, so a level beside a charge of +2 and +1 isn't settled here either.", "As the Fermi level rises through the gap, the defect's charge seems to go from +3 to +2, then 0, then −1. (+3/+2) isn't settled, and came out 0.28 eV above the valence-band top and 3.23 eV below the conduction-band bottom. (+2/0) isn't settled, and came out 1.08 eV above the valence-band top and 2.43 eV below the conduction-band bottom. It takes more than one electron at once (negative U), and there the charge +1 lies 0.61 eV higher. (0/−1) lies 1.72 eV above the valence-band top and 1.79 eV below the conduction-band bottom.", "At a charge of −1, its nearest N (at first 1.02 Å away) moves about 0.05 Å inwards. At a charge of 0, with one unpaired electron and 81% of the atoms' spin on one N, its nearest N (at first 1.02 Å away) moves by under 0.05 Å on average. At a charge of +2, with one unpaired electron and 93% of the atoms' spin on two N, one N atom nearby moves 2.3 Å, into the empty site, and then has 1 H at 1.03 Å. At a charge of +3, one N atom nearby moves 2.2 Å, into the empty site, and then has 1 H at 1.05 Å and 1 N at 1.26 Å.", "At a charge of +3, HSE06 leaves a force of 0.9 eV/Å, net of any in the perfect cell, on an atom, so that state might gain up to some tenths of an eV by relaxing.", "Where this defect's charge is +3 or +2, an atom has left its site, or a carrier lies some way off, so the defect has no clear centre. The size correction's point charge is then put at whichever of several places, among the defect's parts, makes the correction largest. One point charge describes so extended a defect only roughly, so those energies and their levels are less sure.", "That near the valence-band top, and at so high a charge, (+3/+2) may not lie in the gap at all, given the error of the correction for the cell's size.", "HSE06 often makes so wide a gap too narrow, by a few tenths of an eV or, in the widest, by over 2 eV, so levels may lie further from one edge or both than is given, and one just inside the true gap may be missed.", "At positive charges the search also started with the atom that has lost its H bonded to a neighbouring one. The sites were compared without such starts, which only the reported one had. Where that left a charge with several likely forms, r²SCAN relaxed each, and chose among them. At +1 the hybrid was also run on a form or spin that lay a little higher, and took the lower by its own energies. A lower form that none of the starts leads to isn't ruled out.", "The remaining notes are on the crystal's structure and ground state.", "The crystal lies 6 meV per atom above another structure of this formula, one from our own calculations in space group Pnma."], "on_the_method": {"known_error": "This sort of defect wasn't checked systematically, but donors' levels deeper than 0.1 eV were 0.3 eV from measured ones on average, and anion vacancies' 0.5 eV."}}, "run_times": {"this_property": ["Our DFT code, r²SCAN single point (36 atoms, 24 k-points): 11 s on 4 vCPUs (Intel Xeon).", "Our DFT code, HSE06 single point with band energies (36 atoms, 24 k-points, bands at 4 k-points): 2.4 min on 16 vCPUs (Intel Xeon).", "Our DFT code, r²SCAN single point with band energies (36 atoms, 72 k-points, bands at 4 k-points): 7 s on 16 vCPUs (AMD EPYC).", "Our DFT code, r²SCAN DFPT Γ-point phonons, permittivity and Born charges with their ground state (36 atoms, 72 k-points, further k-points of its own for the field's response): 1.7 min on 16 vCPUs (AMD EPYC).", "pydefect, finite-size charge corrections, 33 runs: 1 to 5 s each on 4 vCPUs, summing to 1.7 min.", "Its runs, timed or not, include those on the perfect crystal, and the semilocal search for the defect's structures."]}}